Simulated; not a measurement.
{"material": "amorphous SiO₂/largely crystalline HfO₂ with an oxide layer of 50% Ge and 50% La, at 3.6×10¹⁴ cations/cm²", "family": "thinner and thicker dipole layers between amorphous silica and largely crystalline hafnia", "design": {"dopant": "La", "codopant": "Ge", "share": 50, "cations": 4}, "added_cations_1e14_per_cm2": {"Ge": 1.81, "La": 1.81}, "method": "Learned potentials made this structure. NEP89 quenched the two films, and PET-MAD relaxed them, and then, with every mass set to 25 u, melted the middle of the stack at 5000 K, held it at 3200 K for 4.5 ps, cooled it to 1400 K in 9 ps and then to 100 K, and relaxed it. r²SCAN at 500 eV (PAW, Γ point, dipole correction) then relaxed it for up to 12 steps, towards 0.12 eV/Å. Atoms tagged 0 stayed where the potentials put them, and those tagged 2 moved as one body. The undoped stacks' and crystalline oxides' values were calculated beforehand in the DFT code, with the same PAW files. A threshold shift is the vacuum step of a blank, which is the same stack with a layer of HfO₂, less this stack's. The blank's layer has as many cations as this one. What HSE06 adds to the blank is taken from a blank with eight. No cell was tested for whether bonds still join the silica to the hafnia.", "check_against_measurements": "At this dose the method failed its check. With La, Al and Y, mean shifts from the blank were 0.165 V off, where predicting no shift gives 0.166, though the three came out in the measured order. From the stack with no layer, which wasn't the check's zero, they were 0.05 V off. The measured values were interpolated or scaled from other doses, and the other elements and quantities are unchecked at this one. No measured shift was compared for Ge. Measured with La alone, in other stacks: −55 mV for each 10¹⁴/cm² (Suarez-Segovia et al., IEEE Electron Device Letters), and −0.35 V from a cap of unknown dose (Sato et al., VLSI Symposium 2008).", "limits": "There is no silicon channel, gate metal or fixed charge, and the layer was put at the interface by hand. The potentials have no explicit long-range electrostatics. PET-MAD's energies favour large dipoles more than r²SCAN's do, so it probably exaggerates differences between layers. The slab's free faces can set its gap. The melt's height is fixed by an assumed volume for each oxide, which the added thickness mostly repeats.", "note": "This is one small glass. Its step scatters from glass to glass by 0.6 to 1.2 V, depending on the layer, so only the mean of many is a prediction. A state's shares are as the DFT code divides it among the atoms, and another division would give other shares.", "zero_of_the_shifts": "The blank only adds HfO₂ to HfO₂, which should shift nothing, yet its vacuum step lies 0.21 ± 0.05 V from that of the stack with no layer, for an unknown cause. So the zero of these shifts is unsure by about that much, and those from the blank were mostly more negative than the measured ones.", "threshold_shift_of_all_cells_V": {"mean": -0.225, "standard_error": 0.069, "cells": 127, "mean_from_the_stack_with_no_layer": -0.007}, "r2SCAN": {"vacuum_step_hafnia_less_silica_eV": -1.438, "slab_gap_eV": 4.07, "highest_filled_state_shares": {"Si": 0.0, "O": 0.94, "Hf": 0.05, "Ge": 0.0, "La": 0.01}, "lowest_empty_state_shares": {"Si": 0.01, "O": 0.58, "Hf": 0.18, "Ge": 0.2, "La": 0.04}, "threshold_shift_V": -0.093, "largest_force_left_eV_per_angstrom": 0.077, "dopants": {"Ge": {"effective_coordination_number": 3.98, "oxygen_bond_angstrom": 1.754, "share_of_its_oxygens_on_Si": 0.25, "share_of_its_oxygens_on_Hf": 0.75}, "La": {"effective_coordination_number": 4.89, "oxygen_bond_angstrom": 2.424, "share_of_its_oxygens_on_Si": 0.36, "share_of_its_oxygens_on_Hf": 0.64}}, "Si_O_Si_bridges": 43, "oxygens_on_one_Si": 10, "O_O_bonds": 0}, "structure_from_the_learned_potentials": {"cell_angstrom": [10.5, 10.5, 28.0], "elements": "Si O O Si O O O O O O O O O O Si O O O O Si O Si O Si O O O Si O O Si O Si Si O O O O O Si O O Si Si Si Si Si O O O O O O Si Si O O O Si Si Si Si O O O O O O Si Si O O O O Hf O O Hf Hf O O Hf O O O O O Hf Hf O O Hf Hf O O Hf O O O O O Hf O O O Hf Hf Hf O O Hf O O O Hf O O O O O O O O Hf O Hf Hf Hf Hf O O O O O O O O Hf Hf Hf Hf O O O Ge O O O La O Ge La O O O", "tags": "10011111001101001000000010101101100110010001010000011001001111001111100122122122222111111222112121112121222112121222112211221121211122121222111111111111111", "positions_angstrom": [[5.878, 4.891, 9.819], [6.033, 1.217, 6.385], [3.886, 8.082, 8.701], [4.868, 5.131, 12.515], [0.669, 1.118, 11.949], [2.101, 5.707, 11.138], [10.418, 0.819, 9.439], [7.416, 5.284, 10.283], [4.447, 2.524, 8.111], [1.002, 2.716, 5.348], [4.114, 3.885, 13.102], [6.241, 3.266, 9.976], [8.086, 0.843, 8.071], [1.429, 7.882, 9.808], [3.244, 1.565, 8.641], [6.092, 9.52, 7.917], [4.2, 6.389, 13.377], [9.304, 9.105, 8.12], [6.905, 5.936, 6.113], [1.547, 9.244, 5.952], [5.449, 5.414, 8.364], [9.769, 4.477, 8.581], [0.288, 3.91, 7.48], [2.596, 6.413, 6.075], [9.238, 9.017, 13.387], [10.462, 9.365, 5.673], [8.582, 9.852, 10.571], [6.982, 0.121, 7.087], [6.467, 5.332, 12.851], [4.781, 5.362, 10.902], [2.14, 1.703, 5.963], [8.314, 3.203, 11.835], [7.342, 6.691, 13.131], [4.805, 9.402, 8.888], [7.857, 9.764, 6.019], [8.87, 3.288, 9.24], [3.414, 0.216, 12.342], [8.753, 5.523, 7.89], [1.642, 5.239, 5.477], [4.206, 9.406, 11.87], [5.622, 3.816, 6.212], [9.032, 7.354, 6.056], [8.516, 5.862, 6.326], [8.156, 9.334, 12.076], [4.952, 2.414, 6.561], [0.948, 1.604, 10.44], [9.152, 8.893, 6.484], [4.192, 6.049, 6.055], [2.104, 0.169, 5.411], [2.278, 7.878, 5.37], [9.487, 4.816, 5.465], [2.539, 1.486, 10.078], [3.245, 8.137, 11.583], [5.515, 5.344, 6.728], [2.284, 7.912, 8.452], [5.126, 9.549, 10.515], [2.138, 6.531, 7.63], [2.01, 1.713, 7.599], [9.091, 10.423, 9.092], [1.909, 7.332, 11.252], [0.828, 4.698, 10.987], [7.789, 3.658, 10.388], [3.814, 0.082, 8.479], [1.738, 9.137, 7.555], [10.378, 5.351, 9.841], [0.803, 7.592, 12.376], [7.292, 10.396, 12.905], [4.92, 8.974, 13.286], [4.88, 7.633, 14.183], [0.465, 4.179, 5.89], [3.65, 2.209, 5.613], [2.087, 2.334, 14.505], [7.328, 10.126, 22.586], [2.08, 3.115, 22.603], [10.206, 6.643, 17.075], [2.08, 10.119, 22.591], [4.523, 6.612, 22.652], [2.194, 8.316, 18.577], [5.952, 3.115, 21.112], [9.767, 3.118, 22.649], [7.327, 3.122, 22.579], [0.707, 10.12, 21.119], [9.769, 6.622, 22.643], [0.901, 3.217, 10.382], [8.721, 6.06, 13.617], [0.893, 8.495, 17.122], [6.381, 5.171, 16.886], [7.42, 1.42, 18.42], [7.562, 4.829, 18.396], [2.08, 6.622, 22.602], [4.524, 3.11, 22.647], [0.709, 3.121, 21.128], [2.424, 4.778, 18.322], [6.005, 0.782, 16.78], [10.093, 4.869, 20.834], [7.624, 8.291, 18.553], [2.116, 8.367, 20.639], [1.023, 10.14, 19.041], [6.137, 10.158, 19.066], [0.926, 3.156, 18.968], [7.364, 8.369, 20.634], [9.134, 4.149, 13.354], [10.091, 8.371, 20.828], [6.05, 8.545, 17.105], [2.119, 4.872, 20.646], [8.622, 8.37, 22.216], [3.372, 1.362, 22.224], [10.118, 10.129, 17.438], [0.966, 6.561, 18.828], [7.366, 4.877, 20.63], [2.133, 1.556, 18.555], [4.523, 10.112, 22.65], [8.727, 2.957, 18.307], [9.769, 10.12, 22.642], [8.619, 1.37, 22.213], [7.363, 1.37, 20.628], [8.765, 6.685, 18.632], [6.212, 6.665, 18.968], [10.092, 1.373, 20.829], [4.836, 1.363, 20.828], [8.689, 0.892, 16.599], [8.694, 10.112, 18.849], [4.841, 4.866, 20.837], [3.372, 8.362, 22.225], [6.345, 3.078, 18.975], [4.982, 6.498, 17.145], [8.619, 4.869, 22.216], [1.881, 0.754, 13.443], [5.954, 10.116, 21.117], [3.585, 5.111, 16.637], [3.386, 2.995, 18.308], [4.197, 7.675, 15.613], [2.116, 1.374, 20.64], [4.84, 8.363, 20.834], [8.862, 8.505, 16.748], [7.329, 6.621, 22.595], [9.614, 3.121, 14.913], [0.71, 6.62, 21.125], [5.958, 6.616, 21.122], [3.375, 4.863, 22.23], [10.1, 3.152, 16.846], [3.454, 10.021, 18.004], [3.499, 6.781, 18.531], [1.034, 4.69, 16.806], [5.146, 10.014, 17.616], [6.528, 7.423, 14.384], [7.48, 7.82, 11.962], [0.303, 6.93, 15.079], [7.455, 9.961, 15.107], [0.382, 4.513, 12.552], [0.261, 8.218, 13.912], [2.464, 4.526, 14.589], [1.153, 9.659, 14.394], [9.049, 4.976, 16.891], [0.784, 1.356, 17.052]]}, "structure_after_r2SCAN": {"cell_angstrom": [10.5, 10.5, 28.0], "elements": "Si O O Si O O O O O O O O O O Si O O O O Si O Si O Si O O O Si O O Si O Si Si O O O O O Si O O Si Si Si Si Si O O O O O O Si Si O O O Si Si Si Si O O O O O O Si Si O O O O Hf O O Hf Hf O O Hf O O O O O Hf Hf O O Hf Hf O O Hf O O O O O Hf O O O Hf Hf Hf O O Hf O O O Hf O O O O O O O O Hf O Hf Hf Hf Hf O O O O O O O O Hf Hf Hf Hf O O O Ge O O O La O Ge La O O O", "tags": "10011111001101001000000010101101100110010001010000011001001111001111100122122122222111111222112121112121222112121222112211221121211122121222111111111111111", "positions_angstrom": [[5.89, 4.844, 9.791], [6.033, 1.217, 6.385], [3.886, 8.082, 8.701], [4.876, 5.128, 12.46], [0.636, 1.244, 11.919], [2.103, 5.777, 11.12], [10.428, 0.846, 9.416], [7.42, 5.239, 10.268], [4.447, 2.524, 8.111], [1.002, 2.716, 5.348], [4.12, 3.899, 13.072], [6.252, 3.219, 9.93], [8.086, 0.843, 8.071], [1.391, 7.915, 9.775], [3.244, 1.565, 8.641], [6.092, 9.52, 7.917], [4.201, 6.438, 13.227], [9.304, 9.105, 8.12], [6.905, 5.936, 6.113], [1.547, 9.244, 5.952], [5.449, 5.414, 8.364], [9.769, 4.477, 8.581], [0.288, 3.91, 7.48], [2.596, 6.413, 6.075], [9.14, 9.049, 13.282], [10.462, 9.365, 5.673], [8.586, 9.847, 10.505], [6.982, 0.121, 7.087], [6.474, 5.321, 12.804], [4.778, 5.314, 10.849], [2.14, 1.703, 5.963], [8.307, 3.155, 11.806], [7.312, 6.712, 13.054], [4.805, 9.402, 8.888], [7.857, 9.764, 6.019], [8.895, 3.271, 9.232], [3.402, 0.31, 12.355], [8.753, 5.523, 7.89], [1.642, 5.239, 5.477], [4.171, 9.502, 11.845], [5.622, 3.816, 6.212], [9.032, 7.354, 6.056], [8.516, 5.862, 6.326], [8.087, 9.334, 11.966], [4.952, 2.414, 6.561], [0.949, 1.665, 10.398], [9.152, 8.893, 6.484], [4.192, 6.049, 6.055], [2.104, 0.169, 5.411], [2.278, 7.878, 5.37], [9.487, 4.816, 5.465], [2.543, 1.491, 10.078], [3.16, 8.263, 11.585], [5.515, 5.344, 6.728], [2.284, 7.912, 8.452], [5.111, 9.586, 10.506], [2.138, 6.531, 7.63], [2.01, 1.713, 7.599], [9.11, 10.439, 9.06], [1.87, 7.399, 11.222], [0.848, 4.747, 10.934], [7.789, 3.613, 10.361], [3.814, 0.082, 8.479], [1.738, 9.137, 7.555], [10.362, 5.386, 9.822], [0.709, 7.652, 12.282], [7.215, 10.442, 12.714], [4.924, 9.045, 13.224], [4.846, 7.676, 14.063], [0.465, 4.179, 5.89], [3.65, 2.209, 5.613], [2.082, 2.394, 14.488], [7.315, 10.233, 22.341], [2.067, 3.222, 22.359], [10.182, 6.721, 16.899], [2.067, 10.226, 22.346], [4.51, 6.719, 22.408], [2.17, 8.422, 18.34], [5.939, 3.222, 20.867], [9.754, 3.226, 22.405], [7.314, 3.229, 22.335], [0.694, 10.227, 20.875], [9.756, 6.729, 22.398], [0.968, 3.283, 10.29], [8.717, 6.129, 13.511], [0.842, 8.579, 16.918], [6.362, 5.262, 16.646], [7.388, 1.532, 18.182], [7.53, 4.926, 18.164], [2.067, 6.729, 22.357], [4.51, 3.217, 22.402], [0.696, 3.228, 20.884], [2.412, 4.876, 18.139], [5.932, 0.922, 16.548], [10.079, 4.976, 20.589], [7.594, 8.407, 18.302], [2.103, 8.474, 20.395], [0.999, 10.237, 18.802], [6.103, 10.264, 18.819], [0.9, 3.253, 18.722], [7.351, 8.476, 20.39], [9.108, 4.205, 13.262], [10.078, 8.478, 20.583], [5.989, 8.662, 16.864], [2.106, 4.979, 20.402], [8.609, 8.477, 21.972], [3.359, 1.469, 21.98], [10.076, 10.225, 17.205], [0.953, 6.665, 18.624], [7.353, 4.984, 20.386], [2.121, 1.632, 18.316], [4.51, 10.219, 22.405], [8.707, 3.057, 18.146], [9.756, 10.227, 22.398], [8.606, 1.477, 21.969], [7.35, 1.477, 20.383], [8.738, 6.807, 18.417], [6.193, 6.769, 18.726], [10.078, 1.48, 20.585], [4.823, 1.47, 20.584], [8.623, 1.01, 16.416], [8.672, 10.206, 18.632], [4.828, 4.973, 20.592], [3.359, 8.469, 21.981], [6.312, 3.187, 18.729], [4.958, 6.581, 16.953], [8.606, 4.976, 21.972], [1.834, 0.844, 13.407], [5.94, 10.223, 20.872], [3.577, 5.183, 16.474], [3.359, 3.086, 18.12], [4.092, 7.736, 15.454], [2.103, 1.482, 20.395], [4.826, 8.47, 20.59], [8.806, 8.62, 16.52], [7.316, 6.728, 22.351], [9.65, 3.194, 14.784], [0.697, 6.727, 20.88], [5.945, 6.723, 20.878], [3.362, 4.97, 21.985], [10.111, 3.256, 16.731], [3.412, 10.143, 17.75], [3.485, 6.892, 18.338], [1.016, 4.814, 16.627], [5.106, 10.136, 17.373], [6.477, 7.427, 14.3], [7.398, 7.827, 11.866], [0.291, 6.981, 14.925], [7.356, 10.108, 14.911], [0.376, 4.537, 12.482], [0.175, 8.297, 13.806], [2.418, 4.596, 14.463], [1.016, 9.762, 14.307], [9.027, 5.055, 16.708], [0.741, 1.438, 16.847]]}, "run_times": ["melt and quench of 2 cells with the learned potential PET-MAD, 64 runs (155 atoms): 2,180 to 5,433 s each on 4 vCPUs (AMD EPYC, Intel Xeon).", "r²SCAN relaxation, 128 runs (155 atoms): 104 to 811 s each on 16 vCPUs (AMD EPYC, Intel Xeon).", "HSE06 single point, 4 runs (155 atoms): 494 to 588 s each on 16 vCPUs (AMD EPYC)."]}